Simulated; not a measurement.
{"formula": "BaBi(PO4)2", "space_group": "P-3", "property": "band gap", "method": {"name": "HSE06, without phonons or spin–orbit coupling, but for the values that name the coupling", "program": "dft", "known_error": "We have no test on such magnets, and in our tests on 44 magnetic insulators of 3d metals HSE06 missed the measured gap by 0.7 eV on average."}, "notes": ["Whether the gap is direct is judged in the zone of the magnetic cell, which is twice as large as the crystal's primitive cell and folds its bands.", "That is with the moments along c, and is only an estimate, since a magnet's band edges may be other states in the two methods.", "The remaining notes are on the crystal's structure and ground state.", "r²SCAN can choose the wrong magnetic order, or give one to a crystal that really has none."], "caution": "The crystal's structure or ground state is in some doubt; see the notes after the results.", "structure": {"cell": {"a": 5.018, "c": 8.074}, "sites": [["Ba", "1a", 0, 0, 0], ["Bi", "1b", 0, 0, 0.5], ["P", "2d", "1/3", "2/3", 0.2559], ["O", "2d", "1/3", "2/3", 0.0682], ["O", "6g", 0.056, 0.3611, 0.3176]], "relaxed_in": "r²SCAN", "starting_structure": "a calculated one from the Alexandria database"}, "values": {"band_gap_eV": 1.05, "gap_type": "indirect", "least_direct_gap_eV": 1.13, "band_gap_with_spin_orbit_eV": 1.06, "sizes_of_the_largest_moments_within_atomic_spheres_μB": {"Bi": 0.13}}, "ground_state": {"method": "r²SCAN", "program": "dft", "energy_above_hull_meV_per_atom": 92, "band_gap_eV": 0.34, "band_gap_with_spin_orbit_eV": 0.35, "magnetic_order": "antiferromagnetic"}, "notes_on_the_results": {"notes": ["The gap with spin–orbit coupling is HSE06's, plus the 0.01 eV that the coupling adds to the gap in r²SCAN on this structure.", "The coupling changes the ground state's gap by at most a third, and on average narrows its direct gaps by under a third of the least one, so the bands are taken not to be inverted by it.", "The remaining notes are on the crystal's structure and ground state.", "Each spin is spread over several atoms or lies between them. The spin density's absolute value adds up to 1.12 μB per formula unit, and the moments within atomic spheres, without their signs, to 0.79. The state that counts as parallel spins has a net moment of 1.00 μB per formula unit.", "By the formula's charges, its Bi has a partly filled s shell, so in the real crystal those ions may split into two valences, and have no moments. In our tests the lowest forms of BaBiO₃, SrBiO₃ and BiO₂ had two Bi sites and no moments."]}, "run_times": {"this_property": ["HSE06 single point with band energies (24 atoms, 32 k-points, bands at 2 k-points, spin-polarised): 5.0 min on 16 vCPUs (Intel Xeon)."]}}